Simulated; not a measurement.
{"formula": "Cu2O3", "space_group": "Fdd2", "property": "self-trapping of a carrier as a small polaron", "of": {"carrier": "electron"}, "method": {"name": "r²SCAN supercell at one k-point, searched from several distortions in PBEsol, with the carrier's self-interaction avoided by taking its energy from an orbital of the distorted, neutral cell and its forces from a run with a twentieth of it, and corrected for the cell's size", "program": "VASP 6.6.1, with our DFT code for the permittivities, and pydefect 0.10.1 for the correction", "known_error": "In 34 cases in oxides and halides, of which only three were free holes, it agreed with measurement on whether a carrier traps itself."}, "caution": "Some of these results are doubtful; see the notes after them.", "values": {"trapping_energy_eV": null}, "structure": {"cell": {"a": 9.577, "b": 11.875, "c": 3.446}, "sites": [["Cu", "16b", 0.1165, 0.2031, 0], ["O", "8a", 0, 0, 0.0763], ["O", "16b", 0.018, 0.3318, 0.1223]], "relaxed_in": "r²SCAN", "starting_structure": "a calculated one from the Alexandria database"}, "ground_state": {"method": "r²SCAN", "program": "our DFT code", "energy_above_hull_meV_per_atom": 73, "magnetic_order": "none"}, "notes_on_the_results": {"notes": ["The supercell has 80 atoms, and its images lie 9.6 Å apart. In that cell, at one mean-value k-point, away from Γ, VASP relaxed two starting distortions with PBEsol. In r²SCAN, at that k-point, the undistorted cell's lowest empty orbital is 60% on Cu and 40% on O, counting only what lies within spheres about the atoms, which would miss much of it if it is s-like. The electron's level is the energy of the lowest empty orbital of the distorted, neutral cell.", "Self-trapping energy: not settled, since from one starting structure its level reached the other band edge, which a semilocal gap puts too near, and the method can't follow it there.", "The remaining notes are on the crystal's structure and ground state.", "In r²SCAN, a gap as narrow as this crystal's is often half the real one, or less."]}, "run_times": {"this_property": ["Our DFT code, r²SCAN single point (10 atoms, 160 k-points): 12 s on 4 vCPUs (Intel Xeon).", "Our DFT code, r²SCAN DFPT permittivity and Born charges with their ground state (10 atoms, 81 k-points): 12 min on 4 vCPUs (Intel Xeon).", "Our DFT code, r²SCAN DFPT Γ-point phonons with their ground state (10 atoms, 81 k-points): 15 min on 16 vCPUs (AMD EPYC)."]}}